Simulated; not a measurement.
{"material": "GaN with B on 16.7% of the cation sites, as a (0001) film at +1% biaxial strain", "series": ["GaN with 8 X on cation sites, in a cell of 48 formula units, as a film at +1% strain: the element X changes", "Wurtzites with 8 B on cation sites, in a cell of 48 formula units, as a film at +1% strain: the host changes", "GaN with n B on cation sites, in a cell of 48 formula units, as a film at +1% strain: the number n changes", "GaN with 8 B on cation sites, in a cell of 48 formula units, as a film: the strain changes"], "method": "Plane-wave PAW DFT in our DFT code, with static nuclei, in a neutral periodic cell of 48 formula units, Ga40B8N48. Structures were searched with the learned potential PET-MAD, which also proposed the steps, and relaxed on r²SCAN+rVV10's forces at the k-point (¼, ¼, ¼). Values in r²SCAN, PBEsol and LDA are each relaxed again in that functional, on its own lattice, and HSE06's are single points on the r²SCAN+rVV10 structures. Energies, gaps and charges are taken on four k-points that include Γ, after a search for lower electronic states, which also tries spin in the main method, and in the others if the gap is narrow. A gap is between the last filled and the first empty level there, a defect's included. The smooth cutoff is centred at 570 eV, or 510 eV in HSE06. The film is a bulk cell with no surfaces, whose plane is held at this strain from the same composition's stress-free wurtzite phase (positive is tensile). Its height is free. The cations are in one fixed quasi-random arrangement. Coordinations are Hoppe's effective ones, with their weighted bond lengths. The layered structure is the wurtzite's own cell, relaxed with each column's mean buckling held at zero, so it needn't be a minimum. Two cells' levels are lined up by the mean electrostatic potential at their N atoms. There is no vibrational, surface or interface energy.", "known_errors": ["The checks against measurements give mean differences, for r²SCAN+rVV10 unless another method is named. Our marks were set beforehand. A value's is in brackets, and changes between compositions or stresses have to be within 50% of their size, with 80% going the right way.", "The lattice constant a, against AlScN and GaScN films: 0.8% off on 13 values (mark 1%); the changes are 31% off; 9 of 9 go the right way. This met our marks.", "The ratio c/a, against AlScN, AlBN, GaScN and ZnMgO films: 0.9% off on 20 values (mark 1.5%); the changes are 33% off; 12 of 12 go the right way. This met our marks.", "The HSE06 gap, against AlScN, AlBN, AlYN and ZnMgO films: 12% off on 13 values (mark 10%); the changes are 39% off; 7 of 8 go the right way. This missed our marks.", "The dopant's share past which rock salt is lower than wurtzite, against where it first appears in films: 33% off on 4 values (mark 25%). This missed our marks. It's 49% against 35 to 40% in AlScN, 37% against 58% in ZnMgO, and 19% against 30% in AlCrN.", "Other dopants weren't checked, nor the effects of vacancies or strain.", "VASP's r²SCAN+rVV10 differs by 1% on 7 energies (of 339 meV per formula unit on average).", "In undoped crystals, on 33 energies (of 350 meV per formula unit on average), the differences from the RPA are 3% for r²SCAN+rVV10, 5% for r²SCAN, 9% for PBEsol, 6% for LDA and 4% for HSE06.", "A doped cell's stress-free phases are searched twice, the second time harder. So a lower form may remain.", "Another quasi-random arrangement of the dopants changed 36 energies between phases by 5% on average, and 27 meV per formula unit at most."], "energy_over_the_wurtzite_phase_meV_per_formula_unit": {"layered hexagonal (held flat)": {"r²SCAN+rVV10": 393.7, "r²SCAN": 378.7, "PBEsol": 388.9, "LDA": 413.6, "HSE06": 382.6, "methods_agree_on_the_sign": "yes"}}, "lowest_of_these": {"r²SCAN+rVV10": "wurtzite", "r²SCAN": "wurtzite", "PBEsol": "wurtzite", "LDA": "wurtzite", "HSE06": "wurtzite"}, "changes": {"from": "GaN with B on 16.7% of the cation sites, as a (0001) film at 0% biaxial strain", "the layered hexagonal (held flat) phase's energy over the wurtzite phase's, in meV per formula unit": {"r²SCAN+rVV10": -21.8, "r²SCAN": -17.2, "PBEsol": -20.5, "LDA": -23.0, "HSE06": -18.1, "methods_agree_on_the_sign": "yes"}, "the wurtzite phase's gap, in eV": {"r²SCAN+rVV10": 0.08, "r²SCAN": -0.08, "PBEsol": 0.0, "LDA": -0.05, "HSE06": 0.1, "methods_agree_on_the_sign": "no"}, "the wurtzite phase's last filled and first empty levels, in eV": {"HSE06": [-0.15, -0.05]}}, "phases": {"wurtzite": {"search": "PET-MAD relaxed 17 starts, of which 17 kept this phase, and r²SCAN+rVV10 refined 2.", "r²SCAN+rVV10": {"a_A": 3.101, "c_A": 4.996, "c_over_a": 1.611, "mean_u": 0.3789, "least_and_most_buckling_of_a_column_A": [0.52, 0.84], "volume_per_cation_site_A3": 20.8, "by_element": {"Ga": {"coordination": 4.0, "bond_A": 1.942, "bader_charge_e": 1.66}, "B": {"coordination": 3.8, "bond_A": 1.642, "bader_charge_e": 2.19}, "N": {"coordination": 3.4, "bond_A": 1.845, "bader_charge_e": -1.75}}, "mean_stress_in_the_plane_GPa": 4.3}, "r²SCAN": {"a_A": 3.107, "c_A": 5.026}, "PBEsol": {"a_A": 3.105, "c_A": 5.002}, "LDA": {"a_A": 3.079, "c_A": 4.957}, "gap_eV": {"r²SCAN+rVV10": 2.76, "r²SCAN": 2.53, "PBEsol": 2.29, "LDA": 2.53, "HSE06": 3.66}}, "layered hexagonal (held flat)": {"r²SCAN+rVV10": {"a_A": 3.101, "c_A": 5.228, "c_over_a": 1.686, "mean_u": 0.5, "least_and_most_buckling_of_a_column_A": [0.0, 0.0], "volume_per_cation_site_A3": 21.77, "by_element": {"Ga": {"coordination": 3.3, "bond_A": 1.885, "bader_charge_e": 1.68}, "B": {"coordination": 2.9, "bond_A": 1.496, "bader_charge_e": 2.27}, "N": {"coordination": 2.5, "bond_A": 1.725, "bader_charge_e": -1.78}}, "mean_stress_in_the_plane_GPa": -3.1}, "r²SCAN": {"a_A": 3.107, "c_A": 5.303}, "PBEsol": {"a_A": 3.105, "c_A": 5.241}, "LDA": {"a_A": 3.079, "c_A": 5.165}, "gap_eV": {"r²SCAN+rVV10": 2.16, "r²SCAN": 2.14, "PBEsol": 1.71, "LDA": 1.95, "HSE06": 3.04}, "last_filled_and_first_empty_levels'_shifts_from_the_wurtzite_phase_eV": {"HSE06": [0.31, -0.3]}}}, "r²SCAN+rVV10_structure_of_the_wurtzite_phase": {"cell_A": [[9.303, 0.0, 0.0], [0.0, 10.742, 0.0], [0.0, 0.0, 9.992]], "fractional_positions": {"Ga": "0.9972 0.9975 0.0013; 0.1688 0.2531 0.0004; 0.9975 0.1729 0.2502; 0.1711 0.4250 0.2538; 0.0064 0.9991 0.5009; 0.1747 0.2505 0.5006; 0.0001 0.1664 0.7514; 0.1784 0.4267 0.7442; 0.9937 0.4979 0.0067; 0.1776 0.7449 0.9998; 0.9963 0.6631 0.2508; 0.1759 0.9100 0.2576; 0.0047 0.5019 0.4959; 0.1835 0.7427 0.4996; 0.0042 0.6664 0.7522; 0.1768 0.9088 0.7434; 0.3403 0.9996 0.9989; 0.4998 0.2510 0.9927; 0.3365 0.1631 0.2559; 0.4999 0.4302 0.2519; 0.4917 0.2557 0.5054; 0.3351 0.1701 0.7435; 0.3393 0.5069 0.9888; 0.5006 0.7489 0.0056; 0.4992 0.9074 0.2497; 0.4899 0.7440 0.4919; 0.4966 0.9120 0.7497; 0.8288 0.2485 0.0072; 0.6631 0.1737 0.2435; 0.6554 0.0033 0.4990; 0.8310 0.2534 0.4944; 0.6608 0.1698 0.7561; 0.8252 0.4161 0.7491; 0.6655 0.4999 0.0069; 0.8222 0.7529 0.0069; 0.8234 0.9147 0.2464; 0.6570 0.5003 0.4939; 0.8290 0.7516 0.4967; 0.6537 0.6596 0.7494; 0.8248 0.9176 0.7566", "B": "0.3356 0.9978 0.5025; 0.5007 0.4241 0.7449; 0.3400 0.6545 0.2523; 0.3385 0.5023 0.4886; 0.3418 0.6628 0.7444; 0.6643 0.0002 0.0030; 0.8337 0.4233 0.2572; 0.6700 0.6580 0.2580", "N": "0.0014 0.9950 0.1947; 0.1711 0.2543 0.1942; 0.0027 0.1697 0.4410; 0.1942 0.4283 0.4494; 0.0008 0.9933 0.6939; 0.1659 0.2550 0.6907; 0.9988 0.1673 0.9446; 0.1664 0.4223 0.9399; 0.9786 0.4888 0.2026; 0.1941 0.7337 0.1982; 0.0041 0.6738 0.4414; 0.1929 0.9224 0.4523; 0.9959 0.4992 0.6873; 0.1943 0.7308 0.6936; 0.9967 0.6707 0.9481; 0.1697 0.9141 0.9374; 0.3358 0.9975 0.1876; 0.4948 0.2618 0.1862; 0.3357 0.1427 0.4501; 0.4728 0.4267 0.4433; 0.3370 0.0021 0.6661; 0.4980 0.2784 0.6982; 0.3323 0.1653 0.9346; 0.5024 0.4181 0.9132; 0.3349 0.5229 0.1859; 0.4985 0.7247 0.2043; 0.3357 0.6403 0.4197; 0.4764 0.9225 0.4455; 0.3544 0.5130 0.6841; 0.4778 0.7386 0.6891; 0.3403 0.6695 0.9085; 0.5222 0.9242 0.9472; 0.6618 0.0026 0.1673; 0.8297 0.2779 0.2002; 0.6589 0.1720 0.4361; 0.8323 0.4213 0.4182; 0.6600 0.0024 0.6884; 0.8303 0.2481 0.6874; 0.6656 0.1445 0.9508; 0.8283 0.4140 0.9392; 0.6847 0.5107 0.2065; 0.8057 0.7375 0.2010; 0.6639 0.6672 0.4177; 0.8289 0.9218 0.4382; 0.6441 0.4888 0.6892; 0.8268 0.7472 0.6905; 0.6639 0.6641 0.9389; 0.8086 0.9276 0.9521"}}, "run_times": ["one phase's search with PET-MAD, and its r²SCAN+rVV10 relaxations in our DFT code (96 atoms): 242 s on 4 vCPUs (AMD EPYC).", "one phase's search with PET-MAD, and its r²SCAN+rVV10 relaxations in our DFT code (96 atoms): 132 s on 8 vCPUs (AMD EPYC).", "one phase's r²SCAN+rVV10 relaxations in our DFT code as a clamped film, with starts and steps from PET-MAD (96 atoms): 149 s on 8 vCPUs (AMD EPYC).", "one route's r²SCAN+rVV10 relaxations and elastic bands in our DFT code, with starts and steps from PET-MAD (96 atoms): 3,377 s on 8 vCPUs (Intel Xeon).", "r²SCAN+rVV10 single points in our DFT code, with a search for lower electronic states and Bader charges (96 atoms): 329 s on 16 vCPUs (AMD EPYC 9755).", "the phases, bands and saddle relaxed again in r²SCAN, in our DFT code, with steps from PET-MAD (96 atoms): 2,631 s on 8 vCPUs (Intel Xeon).", "r²SCAN single points in our DFT code, with a search for lower electronic states (96 atoms): 71 s on 16 vCPUs (AMD EPYC 9755).", "the phases, bands and saddle relaxed again in PBEsol, in our DFT code, with steps from PET-MAD (96 atoms): 694 s on 8 vCPUs (AMD EPYC).", "PBEsol single points in our DFT code, with a search for lower electronic states (96 atoms): 29 s on 16 vCPUs (AMD EPYC).", "the phases, bands and saddle relaxed again in LDA, in our DFT code, with steps from PET-MAD (96 atoms): 1,257 s on 8 vCPUs (Intel Xeon).", "LDA single points in our DFT code, with a search for lower electronic states (96 atoms): 30 s on 16 vCPUs (AMD EPYC).", "HSE06 single points in our DFT code, with a search for lower electronic states (96 atoms): 675 s on 16 vCPUs (AMD EPYC)."]}